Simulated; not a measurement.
{"step": "RuCl2* + H* → RuCl* + HCl*", "face": "CsCl-type RuSi(110)", "about": "Part of a network of reactions for the thermal atomic layer deposition of RuSi on itself. The slab was cut from the crystal at rev-vdW-DF2's lattice (a = 2.931 Å), and is 6.3 Å thick, with its lowest 50% of atoms held and Ru and Si outermost. In rev-vdW-DF2 it had the lowest surface energy of 8 endings of 5 low-index faces that aren't polar, each in its smallest cell, at chemical potentials midway between those of the film's equilibria with its two neighbouring solids. In rev-vdW-DF2's tests of this slab with Cl, CO and an adatom, a finer k-mesh than the energies' moved an energy of adsorption by up to 0.03 eV (1.5%), a wider cell (where the site was the same) by 0.02 eV (1.1%), and more held layers by 0.04 eV (2.2%), where the percentages are of those energies' mean size. The film is taken to be this form of the crystal, though it may grow in another, or be amorphous.", "method": "Plane-wave PAW DFT in our DFT code. rev-vdW-DF2 made the structures and vibrations, from starts that learned potentials proposed, and r²SCAN+rVV10, optB88-vdW and RPBE are single points on those structures. optB88-vdW is close kin to rev-vdW-DF2, so their agreement shows little, and RPBE has no dispersion, so it binds large fragments too weakly. A star marks what is adsorbed. Each fragment is alone in its cell on a clean face, where a film that grows is crowded and rough. Energies are electronic, with no zero-point energy unless they say so. The slab is Ru32Si32, with its lowest 32 atoms held, in a cell of 0.97 nm² by 22.5 Å, with a dipole correction. Its k-mesh is 2×2 shifted for structures and 3×3 for energies, which are extrapolated from a Gaussian smearing of 0.2 eV. Each energy had a search for lower electronic states. rev-vdW-DF2's also tested for a magnet, and the other methods have spin only where it found one. Wavenumbers are with the slab held still, so by the reduced mass the stretch of a bond to one of its atoms is too low, by up to about half where that atom is much the lighter. Reactants and products are each at their lowest found, and apart, from runs that aren't among those timed here. Atoms count as bonded within 1.22 times the sum of their covalent radii plus 0.1 Å, and hollows of different stacking aren't told apart.", "search": "The learned potential PET-MAD began 18 scans and 40 guesses with the bonds half made, and refined the lowest, which it also tried at 24 other places. Another learned potential climbed from 32 copies of the lowest tops. DFT tried 3 of the lowest paths, and a lower one may exist. Moves between sites and conformers are taken to be faster than the step. One calculator jumped between all these structures, which is the likely cause of any warning on its trajectory's energy.", "known_errors": ["Against 15 barriers of small molecules on Ru, Rh, Ir and NiAl, derived from measurements (three are those of functionals that match molecular beams, one of them RPBE), the mean absolute error was 0.41 eV (46% of the mean size) in rev-vdW-DF2, 0.50 (55%) in r²SCAN+rVV10, 0.35 (39%) in optB88-vdW and 0.16 (18%) in RPBE. On average rev-vdW-DF2 put the 7 from the gas 0.56 eV (77%) too low, the 5 splittings on the surface 0.29 eV (31%) too low and the 3 recombinations 0.28 eV (22%) too high. In rev-vdW-DF2, 29 differences between them of over 0.2 eV (0.87 on average) were 58% off, and 86% had the right sign. So rev-vdW-DF2 missed our pass mark (0.2 eV and 25%, with differences under 50% off and 85% right in sign). RPBE met it. Trends between faces are barely tested. No measured case had a halogen, a precursor or a large ligand, or was on Mo or a silicide.", "In all 26 whole reactions that were checked against tabulated enthalpies (of metal halides, carbonyls and RuO₄), all four methods put the way from the gaseous precursor to the film too far uphill, by a mean 1.6 to 1.9 eV a molecule (47% to 57% of the mean size). Their spread doesn't show this error, and how it's shared among the steps is unknown.", "A random 162 steps were searched again on PET-MAD alone, about three times as hard and from another seed. In rev-vdW-DF2 its top was over 0.1 eV lower (about 14% of a typical barrier) in 24, and that much higher in 11. Only 10 of the lower ones were converged saddles that lead to the products, and those were at most 0.5 eV lower.", "As a test of the program alone, VASP made r²SCAN+rVV10 single points on the same structures for 1099 steps of smaller fragments without spin. Its barriers differed from our DFT code's by a mean 0.004 eV (0.6% of their mean size), and by at most 0.03."], "outcome": "The top is a saddle that was converged on DFT's forces, with a negative curvature along its mode. DFT relaxations from its two sides gave the structures before and after it. Those could stop at 0.05 eV/Å, so either may be a shelf and no true minimum.", "top_above_the_reactants_eV": {"rev-vdW-DF2": 1.55, "r²SCAN+rVV10": 1.57, "optB88-vdW": 1.54, "RPBE": 1.52, "range": "0.05 eV, 3% of their mean size (0.03 eV without RPBE)"}, "reaction_energy_eV": {"rev-vdW-DF2": 1.3, "r²SCAN+rVV10": 1.4, "optB88-vdW": 1.27, "RPBE": 0.97, "range": "0.43 eV, 35% of their mean size (0.13 eV without RPBE)", "signs": "agree"}, "rates": {"about": "By transition-state theory, at kT/h over the highest in free energy of the top and the two sides, with no tunnelling, diffusion or count of equivalent paths. Where two fragments meet, a constant is per site, and is to be multiplied by both coverages. The adsorbate's atoms vibrate harmonically on a rigid slab, with imaginary modes and those under 50 cm⁻¹ raised to that, which understates the entropy of what is loosely bound.", "°C": [200, 300, 400], "forward": {"rev-vdW-DF2_zero_point_change_to_the_top_eV": -0.09, "rev-vdW-DF2_prefactor_over_the_top_at_300_°C_per_s": "1.2e+13", "log10_rate_constant_per_s": {"rev-vdW-DF2": [-2.5, 0.3, 2.2], "r²SCAN+rVV10": [-2.7, 0.1, 2.1], "optB88-vdW": [-2.4, 0.3, 2.3], "RPBE": [-2.3, 0.5, 2.4], "range": [0.4, 0.4, 0.3], "range_without_RPBE": [0.3, 0.2, 0.2]}}, "backward": {"rev-vdW-DF2_zero_point_change_to_the_top_eV": -0.1, "rev-vdW-DF2_prefactor_over_the_top_at_300_°C_per_s": "2.7e+11", "log10_rate_constant_per_s": {"rev-vdW-DF2": [9.9, 10.2, 10.4], "r²SCAN+rVV10": [10.7, 10.8, 10.9], "optB88-vdW": [9.6, 9.9, 10.2], "RPBE": [6.6, 7.5, 8.1], "range": [4.1, 3.3, 2.8], "range_without_RPBE": [1.1, 0.9, 0.7]}}}, "in_rev-vdW-DF2": {"apart": {"RuCl2*": "Ru to 2 Ru and 2 Si; Cl to 1 Ru (×2)", "H*": "H to 1 Ru", "RuCl*": "Ru to 2 Ru and 2 Si", "HCl*": "Cl to 1 Ru"}, "along_the_path": {"before": {"eV_against_the_top_on_the_structures_mesh": -0.77, "parting_Ru1–Cl2_Å": 2.59, "forming_Cl2–H4_Å": 3.62, "bonded": "Ru to 2 Ru and 2 Si; Cl to 1 Ru (×2); H to 1 Ru"}, "top": {"eV_against_the_top_on_the_structures_mesh": 0.0, "parting_Ru1–Cl2_Å": 4.47, "forming_Cl2–H4_Å": 1.5, "bonded": "Ru to 2 Ru and 2 Si; Cl to 1 Ru (×2); H to 1 Ru"}, "after": {"eV_against_the_top_on_the_structures_mesh": -0.05, "parting_Ru1–Cl2_Å": 4.16, "forming_Cl2–H4_Å": 1.31, "bonded": "Ru to 2 Ru and 2 Si; Cl to 1 Ru (×2)"}}, "at_the_top": {"bonds_to_the_slab_Å": {"Ru1–Si(s)": [2.23, 2.31], "Ru1–Ru(s)": [2.56, 2.77], "Cl2–Ru(s)": [2.58], "Cl3–Ru(s)": [2.5], "H4–Ru(s)": [2.01]}, "own_bonds_Å": {"Ru1–Cl3": 2.38, "Cl2–H4": 1.5}, "bader_charge_e": -1.09, "bader_charges_e": {"Ru1": -0.45, "Cl2": -0.36, "Cl3": -0.46, "H4": 0.19}, "work_function_eV": {"clean": 5.14, "with_it": 5.25}, "d_band_centre_of_the_bonded_atoms_when_clean_eV": -1.33, "moment_of_the_cell_μB": 0.6, "largest_move_of_a_slab_atom_Å": 0.36, "wavenumbers_cm-1": "446i 75 77 93 115 157 162 191 247 278 461 822", "structure_Å": "Ru1 0.00 0.00 1.50; Cl2 -4.00 -1.78 2.42; Cl3 -1.92 1.02 2.47; H4 -4.72 -2.84 1.64; Si(s) 0.80 1.45 0.01; Si(s) -1.14 -1.36 0.02; Ru(s) 1.47 -1.33 -0.11; Ru(s) -1.97 1.22 -0.02; Ru(s) -3.61 -1.27 -0.08; Ru(s) -5.26 -3.64 -0.13"}}, "run_times": ["a search for a fragment's poses with the learned potential PET-MAD (67 atoms): 308 s on 16 vCPUs (AMD EPYC).", "a search for a step's saddles with the learned potential PET-MAD (68 atoms): 1,536 s on 16 vCPUs (AMD EPYC).", "rev-vdW-DF2 search for a saddle and its ends in our DFT code, with the learned potential PET-MAD choosing the steps, 2 runs (68 atoms): 946 to 1,379 s each on 16 vCPUs (AMD EPYC).", "rev-vdW-DF2 relaxation of a slab in our DFT code (64 atoms): 22 s on 16 vCPUs (AMD EPYC).", "rev-vdW-DF2 single point on a slab in our DFT code, with a search for lower electronic states, 3 runs (64 to 68 atoms): 13 to 271 s each on 16 vCPUs (AMD EPYC).", "r²SCAN+rVV10 single point on a slab in our DFT code, with a search for lower electronic states, 2 runs (64 to 68 atoms): 57 to 367 s each on 16 vCPUs (AMD EPYC).", "optB88-vdW single point on a slab in our DFT code, with a search for lower electronic states, 2 runs (64 to 68 atoms): 25 to 261 s each on 16 vCPUs (AMD EPYC).", "RPBE single point on a slab in our DFT code, with a search for lower electronic states, 2 runs (64 to 68 atoms): 15 to 205 s each on 16 vCPUs (AMD EPYC).", "searches for saddles and their ends with a learned potential, and not DFT (68 atoms): 25 s on one shared H100.", "rev-vdW-DF2 force constants of an adsorbate by finite differences in our DFT code (68 atoms): 599 s on 16 vCPUs (AMD EPYC)."]}